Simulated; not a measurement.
{"series": "Competing phases: rutile TiO₂ with 1 Bi for Ti in 16 formula units, made neutral, in the lowest arrangement found, stress-free", "what_changes": "what makes it neutral", "about": "These values are gathered from the members' own records, and the series may have further members that aren't given here. A pair of members is compared in the methods that have both. The methods disagree on it if two put it in opposite orders, each by more than any stated margin, and it's otherwise too close to tell if one is within that margin. Signs are counted likewise. A percentage is null where the mean size is within the margin. Agreement between methods doesn't show that they're right.", "quantities": [{"quantity": "the anatase phase's energy over the rutile one's, in meV per formula unit", "methods_and_checks": ["DFT in VASP at 0 K, in small ordered cells, from structures that the learned potential PET-MAD proposed. Each functional has its own relaxations, but for HSE06, which is on the r²SCAN+rVV10 structures. Of the checks against measurements that bear on such cells, r²SCAN+rVV10 passed none and missed 1, as the members' records say. A doped cell is one arrangement in one shape of cell, either of which can decide the sign of a change. Every method here puts undoped anatase, brookite and α-PbO₂-type TiO₂ below rutile, though all three are measured to lie above it."], "members": [{"member": "1 F for O", "note": "The anatase cell ends in another form in PBEsol than in the LDA, so their values are for different structures, in which some distances differ by about 0.5 Å or more, even at one volume.", "r²SCAN+rVV10": -2.2, "PBEsol": -59.4, "LDA": -31.6, "HSE06": -96.3}, {"member": "1 Ta for Ti", "r²SCAN+rVV10": 20.2, "PBEsol": -41.0, "LDA": -7.7, "HSE06": -78.3}, {"member": "1 interstitial H", "r²SCAN+rVV10": 18.3, "PBEsol": -40.0, "LDA": -8.2, "HSE06": -76.2}], "agreement": {"margin": 1.5, "all methods": {"on_each_member's_sign": {"agree": 1, "disagree": 2}, "on_each_pair's_order": {"agree": 2, "disagree": 1}}, "PBEsol against r²SCAN+rVV10": {"on_each_member's_sign": {"agree": 1, "disagree": 2}, "on_each_pair's_order": {"agree": 2, "disagree": 0, "too_close_to_tell": 1}, "mean_difference": -58.9, "mean_absolute_difference_as_percent_of_the_mean_size": 434.2, "mean_absolute_difference_in_changes_between_members_as_percent_of_their_mean_size": 17.9}, "LDA against r²SCAN+rVV10": {"on_each_member's_sign": {"agree": 1, "disagree": 2}, "on_each_pair's_order": {"agree": 2, "disagree": 0, "too_close_to_tell": 1}, "mean_difference": -27.9, "mean_absolute_difference_as_percent_of_the_mean_size": 205.9, "mean_absolute_difference_in_changes_between_members_as_percent_of_their_mean_size": 12.9}, "HSE06 against r²SCAN+rVV10": {"on_each_member's_sign": {"agree": 1, "disagree": 2}, "on_each_pair's_order": {"agree": 2, "disagree": 1}, "mean_difference": -95.7, "mean_absolute_difference_as_percent_of_the_mean_size": 705.4, "mean_absolute_difference_in_changes_between_members_as_percent_of_their_mean_size": 19.6}}}, {"quantity": "the α-PbO₂-type phase's energy over the rutile one's, in meV per formula unit", "methods_and_checks": ["DFT in VASP at 0 K, in small ordered cells, from structures that the learned potential PET-MAD proposed. Each functional has its own relaxations, but for HSE06, which is on the r²SCAN+rVV10 structures. Of the checks against measurements that bear on such cells, r²SCAN+rVV10 passed none and missed 1, as the members' records say. A doped cell is one arrangement in one shape of cell, either of which can decide the sign of a change. Every method here puts undoped anatase, brookite and α-PbO₂-type TiO₂ below rutile, though all three are measured to lie above it."], "members": [{"member": "1 F for O", "r²SCAN+rVV10": -36.5, "PBEsol": -27.4, "LDA": -37.3, "HSE06": -17.3}, {"member": "1 Ta for Ti", "note": "The α-PbO₂-type cell ends in another form in the LDA than in r²SCAN+rVV10 and PBEsol, so their values are for different structures, in which some distances differ by about 0.7 Å or more, even at one volume. The α-PbO₂-type cell is partly rebuilt, since in the LDA its framework has 3 bonds that the ideal phase lacks.", "r²SCAN+rVV10": -49.4, "PBEsol": -40.3, "LDA": -52.3, "HSE06": -31.7}], "agreement": {"margin": 1.5, "all methods": {"on_each_member's_sign": {"agree": 2, "disagree": 0}, "on_each_pair's_order": {"agree": 1, "disagree": 0}}, "PBEsol against r²SCAN+rVV10": {"on_each_member's_sign": {"agree": 2, "disagree": 0}, "on_each_pair's_order": {"agree": 1, "disagree": 0}, "mean_difference": 9.1, "mean_absolute_difference_as_percent_of_the_mean_size": 21.2, "mean_absolute_difference_in_changes_between_members_as_percent_of_their_mean_size": 0.0}, "LDA against r²SCAN+rVV10": {"on_each_member's_sign": {"agree": 2, "disagree": 0}, "on_each_pair's_order": {"agree": 1, "disagree": 0}, "mean_difference": -1.85, "mean_absolute_difference_as_percent_of_the_mean_size": 4.3, "mean_absolute_difference_in_changes_between_members_as_percent_of_their_mean_size": 16.3}, "HSE06 against r²SCAN+rVV10": {"on_each_member's_sign": {"agree": 2, "disagree": 0}, "on_each_pair's_order": {"agree": 1, "disagree": 0}, "mean_difference": 18.4, "mean_absolute_difference_as_percent_of_the_mean_size": 43.0, "mean_absolute_difference_in_changes_between_members_as_percent_of_their_mean_size": 11.6}}}]}